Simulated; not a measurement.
{"formula": "La2NiGe2", "space_group": "C2/m", "property": "magnetic moments under pressure", "method": {"name": "r²SCAN, from cells of slightly less and more volume with the shape and atoms relaxed, at 0 K", "program": "dft", "known_error": "In our tests of r²SCAN on three strongly magnetic metals, the net moment's fall with pressure was within 12% of the measured one in two of them, but three times too small in YFe₂, and in 29 crystals whose d ln m/d ln V was 1 or more, another meta-GGA found no magnetic order in half, and typically differed by a factor of two in the rest."}, "caution": "Some of these results are doubtful; see the notes after them.", "values": {"log_moment_slope_with_log_volume": null, "hydrostatic_bulk_modulus_GPa": 66.7}, "structure": {"cell": {"a": 11.44, "b": 4.278, "c": 10.601, "beta": 117.74}, "sites": [["La", "4i", -0.0071, 0, 0.1578], ["La", "4i", 0.192, 0, 0.6095], ["Ni", "4i", 0.288, 0, 0.1583], ["Ge", "4i", 0.3159, 0, 0.9357], ["Ge", "4i", 0.4959, 0, 0.6231]], "relaxed_in": "r²SCAN", "starting_structure": "a guess, made by putting other elements into a structure that a learned potential had relaxed, and scaling its cell"}, "ground_state": {"method": "r²SCAN", "program": "dft", "energy_above_hull_meV_per_atom": 54, "magnetic_order": "ferromagnetic", "kind_of_order_is_decided_in_this_method": false}, "notes_on_the_results": {"notes": ["With 2% less and more volume (steps of 0.02 in ln V), and the shape and atoms relaxed, in the same magnetic order, the pressure changes by +1.39 and −1.28 GPa, which is a bulk modulus of 66.7 GPa. Each 1% of volume changes a by 0.45%, b by 0.26% and c by 0.36%, and the angles too.", "The integral of the spin density's size, which is 0.11 μB per atom, changes by −5.88% when squeezed and by +2.99% when stretched. Those make no single slope, as where the spin state changes. The squeezed side alone gives a d ln m/d ln V of 2.94 and the stretched side 1.50, and neither counts as a result.", "The remaining notes are on the crystal's structure and ground state.", "Another structure of this formula, one from Alexandria in space group C2/m too but with its atoms arranged differently, lies 30 meV per atom below the crystal.", "The magnetic order is undecided, since the lowest states are too close to rank with confidence. DFT often gives a metal weak moments that the real one lacks, so this one's may not be real."]}, "run_times": {"this_property": ["r²SCAN relaxation in a fixed cell, 7 runs (10 atoms, 432 k-points, spin-polarised): from 1.8 min (3 steps) to 2.9 min (5 steps) on 16 vCPUs (Intel Xeon), summing to 17 min."]}}